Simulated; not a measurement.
{"formula": "PbGaPuO5", "space_group": "C2/c", "property": "refractive index and optical absorption", "method": {"name": "r²SCAN by independent particles, moved to HSE06's gap, without excitons, local fields, phonons or spin–orbit coupling", "program": "dft", "known_error": "We have no test on magnets, and in our tests on 54 other crystals with direct gaps over 1.2 eV, it missed the refractive index measured below the gap by 3% on average."}, "notes": ["Spin–orbit coupling, which is left out, splits a partly filled f shell, and may change the gap and this spectrum markedly.", "The onsets share the error of HSE06's gap. We have no test on such magnets, and in our tests on four magnetic dioxides of actinides HSE06 missed the measured gap by 0.3 eV on average.", "Coordinates of k are in the reciprocal axes of the conventional cell.", "The remaining notes are on the crystal's structure and ground state.", "A partly filled 5f shell has several states in r²SCAN, and a calculation can end in one that is up to 0.1 eV per atom above the lowest, with another gap and another ranking of the magnetic orders.", "r²SCAN puts the filled 5f levels of plutonium too high and the empty ones too low, so the real gap may be much wider than r²SCAN's, as it was by 1.5 to 2 eV in our tests of three dioxides.", "r²SCAN can choose the wrong magnetic order, or give one to a crystal that really has none."], "caution": "Some of these results are doubtful; see the notes after them.", "structure": {"cell": {"a": 7.093, "b": 9.643, "c": 7.82, "beta": 113.9}, "sites": [["Pb", "4e", 0, 0.3325, 0.25], ["Ga", "4e", 0, 0.6846, 0.25], ["Pu", "4a", 0, 0, 0], ["O", "4e", 0, 0.0803, 0.25], ["O", "8f", 0.1059, 0.2059, 0.6154], ["O", "8f", 0.1895, 0.4372, 0.9147]], "relaxed_in": "r²SCAN", "starting_structure": "a calculated one from the Alexandria database"}, "values": {"refractive_index_at_long_wavelengths": 2.2, "electronic_permittivity": 4.82, "refractive_index_at_589_nm": 2.33, "refractive_index_at_589_nm_by_polarisation": {"along b": 2.28, "at 4° from a": 2.31, "nearly perpendicular to the ab plane": 2.38}, "birefringence_at_long_wavelengths": 0.049, "birefringence_at_589_nm": 0.1, "abbe_number": null, "onset_of_direct_absorption_at_1_per_μm_eV": 2.33, "onset_above_band_gap_eV": 0.05, "onset_of_direct_absorption_at_10_per_μm_eV": 3.14, "direct_absorption_at_589_nm_per_μm": 0, "efficiency_of_an_ideal_solar_cell_0.5_μm_thick_by_direct_absorption_percent": 12.7}, "ground_state": {"method": "r²SCAN", "program": "dft", "energy_above_hull_meV_per_atom": 82, "magnetic_order": "ferromagnetic", "kind_of_order_is_decided_in_this_method": false}, "notes_on_the_results": {"notes": ["Every transition is moved up by 1.18 eV, which makes the least direct gap 2.28 eV, as in HSE06. That is also its band gap.", "The transition across r²SCAN's least direct gap, at the zone-boundary point k = (0.5, 0.5, 0), is forbidden or nearly so: its Kane energy 2|p|²/m is under 0.01 eV. No transition at that point up to 3.0 eV higher has a mean Kane energy of 1 eV.", "Some polarisation reaches 1 per μm at 2.30 eV, and at 2.70 eV all of them do, a spread of 0.40 eV. The first polarisation lies along c and the last perpendicular to the bc plane, 90° apart. In between, the strongest absorption falls back to 1.1 per μm, at 2.55 eV.", "Up to 9 eV, the mean ε₂, smoothed by 0.1 eV, has peaks of 1.7 at 3.3 eV, 5.7 at 6.2 eV, 5.6 at 7.2 eV and 5.7 at 8.6 eV.", "The mean index rises by 0.1300 from 656 to 486 nm, for an Abbe number of 10.2, which doesn't count, since the crystal absorbs at or near those wavelengths.", "Sunlight (AM1.5G) offers 9.2 mA/cm² above the band gap of 2.28 eV, of which a film 500 nm thick on a mirror, with no reflection at its front, absorbs 7.0. With only the radiative loss of a perfect absorber with that gap, a film's efficiency would be 12.7%. That is as uncertain as the absorption near the edge.", "The shift exceeds the gap that it corrects, so the strength of the absorption near the edge is uncertain. Where that absorption is strong, the index is uncertain too, even at long wavelengths. In a magnet one shift for all transitions is crude, and those within an ion's own shell, which colour many such crystals, are missing. With Pb and Pu, spin–orbit coupling could lower the edge by anything from almost nothing to about 1.2 eV, and no value from this spectrum is corrected for that. If p, d or f levels of Pb and Pu form a band edge, spin–orbit coupling mixes them, which can brighten a weak or forbidden transition, though not one that parity forbids, and can shrink the spread between polarisations. r²SCAN misplaces the f levels of Pu, so the transitions from or to them are unreliable.", "The remaining notes are on the crystal's structure and ground state.", "The ground state's moments on plutonium are the spins alone, without the orbital moments that spin–orbit coupling brings. The real moments on plutonium, and their order, may be quite different, or they may vanish.", "The magnetic order is undecided, since the states that were compared may fill their orbitals differently."]}, "run_times": {"this_property": ["HSE06 single point with band energies (16 atoms, 30 k-points, bands at 8 k-points, spin-polarised): 19 min on 16 vCPUs (Intel Xeon).", "PBEsol+U single point, 2 runs (16 atoms, 12 k-points, spin-polarised): 11 to 69 s each on 4 vCPUs (Intel Xeon).", "PBEsol+U search for the lowest filling of the orbitals (16 atoms, 12 k-points, spin-polarised, light settings): 68 s on 4 vCPUs (Intel Xeon).", "HSE06 single point with band energies, with its SCF unconverged, 2 runs (16 atoms, 30 k-points, bands at 8 k-points, spin-polarised): 1.9 to 4.1 min each on 16 vCPUs (Intel Xeon).", "r²SCAN single point with independent-particle optics, 2 runs (16 atoms, 160 k-points, spin-polarised): 6.4 min (1 k-point for the optics, 46 empty bands) and 14 min (76 empty bands, k·p interpolation between the k-points) on 16 vCPUs (Intel Xeon).", "Together these used 12 vCPU-hours."]}}